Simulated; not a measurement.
{"material": "amorphous C₅₄H₃₇Si₉ at 2.378 g/cm³", "family": "covalent amorphous films", "design": {"base": "C", "second": "H", "second_percent": 37, "third": "Si", "third_percent": 9, "fourth": null, "fourth_percent": 0, "packing": 97}, "nominal_atomic_percent": {"C": 54.0, "H": 37.0, "Si": 9.0}, "method": "One cell of this glass, which learned potentials quenched from the melt and DFT then relaxed. One cell's values scatter about the glass's. Springs hindered gas molecules from forming while it was hot, and where there is Si they also hinder any O from bonding to C or H. The density is an input. So fast a quench leaves far more dangling bonds than a real film has, and the composition may really crystallise or unmix. VASP then calculated the cells in r²SCAN+rVV10 at one k-point, without spin. A cell counts as relaxed if no force is over 0.15 eV/Å. A learned potential proposes how the ions follow a strain or a field, and directions in which it slides are pinned. That can leave one cell's modulus a fifth too high. The moduli are Voigt's averages, an upper bound. Neighbours are counted within 0.4 Å of the sum of their covalent radii but not across four-membered rings, and their means are over the atoms other than hydrogen. The mean bond length averages each kind of bond's median, and leaves out bonds to hydrogen. The formation energy is from the elements' crystals and molecules, whose runs had their own cutoff and k-meshes, with no correction. The electrons' responses are plain r²SCAN's. The spectrum is of independent electrons on a finer mesh, with the empty bands raised by HSE06's shift. The index is at 633 nm, from ε∞ in a finite field, with that spectrum's dispersion. A defect's absorption can pull a cell's index below √ε∞.", "check_against_measurements": {"summary": "Against measurements on deposited films, at their measured densities, this method's mean error, and its root-mean-square error in a change, were: Young's modulus 15% high and 31% (9 cases, and 4 with no value); index 31% high and 76% (10 cases, and 7 with no value); dielectric constant κ 4% low and 23% (13 cases, and 1 with no value). Over amorphous materials of all sorts, they were 1% high and 2% for 50 bond lengths, and 1% high and 13% for 53 coordination numbers. The index did no better than predicting no change. No formation energy or thermal conductivity was compared.", "properties": {"Young's modulus": {"bar": "missed, with an error in a change of 31%, against a bar of 22% and 143% for predicting no change", "least_change_taken_as_resolved": "37%"}, "dielectric constant κ": {"bar": "missed, with an error in a change of 23%, against a bar of 15% and 40% for predicting no change", "least_change_taken_as_resolved": "27%"}, "mean bond length": {"bar": "missed, with an error in a change of 2.7% among films, against a bar of 2% and 22% for predicting no change", "least_change_taken_as_resolved": "4%"}, "mean coordination number": {"bar": "missed, with an error in a change of 13% (15% among films), against a bar of 10% and 69% for predicting no change", "least_change_taken_as_resolved": "17%"}}, "failed": {"refractive index": "an error in a change of 76%, against a bar of 3.5% and 18% for predicting no change"}}, "atoms_in_the_cell": {"C": 73, "H": 50, "Si": 12}, "density_g_per_cm3": 2.378, "youngs_modulus_gpa": 229.318, "mean_coordination": 3.694, "mean_bond_length_angstrom": 1.627, "formation_energy_ev_per_atom": 0.281, "pressure_gpa": 16.36, "bulk_modulus_gpa": 167.167, "shear_modulus_gpa": 90.185, "hse06_gap_between_levels_at_gamma_ev": 0.266, "failures": ["It gave no response to a field. Its ε∞ was very uneven or far too large, as a level in the gap can make it, and is left out."], "structure_from_the_learned_potential": {"cubic_cell_side_angstrom": 9.593, "positions_angstrom": {"C": [[1.902, 4.463, 0.467], [5.725, 7.703, 0.597], [7.753, 3.824, 3.852], [8.358, 1.295, 5.158], [8.729, 9.498, 0.713], [9.01, 1.537, 8.482], [6.425, 3.787, 7.328], [7.084, 2.442, 7.137], [6.286, 6.625, 6.678], [6.426, 4.322, 0.091], [0.259, 9.046, 4.748], [8.951, 5.167, 6.804], [1.946, 0.423, 6.121], [1.297, 2.656, 2.056], [9.047, 0.091, 5.846], [3.973, 9.221, 8.808], [8.409, 5.709, 5.509], [4.663, 1.269, 6.302], [6.695, 8.781, 5.827], [4.317, 8.041, 5.995], [0.124, 7.537, 2.782], [2.104, 1.821, 0.047], [0.406, 1.715, 7.448], [7.554, 2.294, 5.868], [8.063, 5.552, 1.419], [3.805, 2.734, 1.455], [2.487, 9.364, 3.645], [0.365, 3.561, 2.805], [1.595, 9.388, 4.819], [8.104, 5.615, 8.063], [8.733, 5.029, 4.169], [6.263, 9.573, 4.69], [7.202, 3.39, 5.103], [3.279, 0.983, 3.015], [5.064, 8.151, 8.877], [7.424, 6.815, 7.583], [5.073, 0.774, 4.986], [9.325, 2.082, 4.327], [3.494, 1.811, 0.326], [6.869, 4.942, 1.325], [7.412, 0.748, 4.119], [2.214, 1.946, 6.034], [4.995, 3.912, 7.934], [4.296, 1.426, 4.021], [3.689, 2.4, 5.99], [0.436, 4.714, 3.514], [1.361, 3.026, 0.574], [7.966, 8.81, 6.387], [1.412, 0.648, 9.527], [1.206, 5.271, 9.003], [8.206, 7.911, 7.418], [6.598, 6.272, 4.013], [5.069, 4.748, 9.177], [4.324, 0.777, 0.025], [2.984, 7.473, 1.172], [3.861, 2.599, 4.569], [8.062, 2.079, 1.966], [3.019, 3.375, 3.716], [7.331, 4.383, 8.457], [2.743, 2.439, 2.552], [6.41, 4.349, 5.849], [6.89, 5.774, 5.481], [9.552, 0.757, 9.435], [1.385, 2.535, 7.103], [9.194, 8.634, 3.576], [3.042, 6.311, 4.186], [5.748, 7.883, 6.209], [8.689, 2.844, 3.16], [8.295, 0.596, 1.932], [8.194, 9.562, 3.137], [0.589, 0.393, 6.822], [5.603, 0.797, 0.763], [7.527, 1.59, 8.238]], "H": [[4.77, 2.541, 1.919], [0.823, 1.675, 2.085], [5.494, 6.021, 7.108], [6.364, 0.189, 0.329], [9.164, 7.909, 7.921], [1.803, 4.547, 5.799], [1.618, 3.5, 7.497], [5.099, 5.79, 8.9], [5.475, 1.474, 7.006], [6.996, 2.305, 2.027], [3.648, 0.514, 2.117], [2.119, 3.695, 4.221], [5.344, 4.306, 5.556], [4.654, 7.279, 8.374], [5.884, 8.485, 8.24], [1.901, 8.968, 2.816], [8.141, 3.673, 8.643], [1.78, 2.257, 5.101], [9.076, 4.088, 6.795], [3.711, 3.256, 6.616], [4.337, 4.436, 7.251], [6.305, 3.257, 0.295], [6.804, 7.751, 0.495], [2.272, 6.824, 1.665], [4.579, 2.94, 8.171], [0.157, 2.845, 4.969], [5.808, 6.997, 3.948], [0.519, 1.453, 3.949], [5.954, 1.812, 0.788], [8.734, 6.751, 5.448], [3.541, 8.035, 1.901], [0.577, 9.208, 7.57], [7.2, 0.563, 8.043], [0.356, 3.053, 0.174], [5.505, 0.511, 1.812], [0.338, 5.615, 6.903], [6.94, 1.579, 3.623], [5.459, 8.267, 1.475], [7.047, 1.891, 9.146], [3.816, 5.425, 1.893], [3.893, 7.12, 6.424], [0.888, 6.582, 5.134], [6.038, 8.89, 3.873], [0.876, 4.562, 8.261], [4.766, 8.109, 3.211], [7.849, 9.196, 0.136], [5.52, 6.674, 0.846], [1.601, 4.899, 1.43], [8.393, 2.548, 1.046], [3.693, 6.845, 0.652]], "Si": [[2.225, 8.549, 9.447], [3.594, 9.465, 6.967], [3.693, 4.395, 0.734], [8.201, 6.417, 3.021], [2.053, 6.649, 8.018], [0.121, 7.926, 0.936], [6.209, 4.707, 3.043], [3.71, 8.031, 4.209], [9.156, 5.974, 9.564], [3.983, 4.921, 3.447], [1.275, 6.328, 3.681], [2.369, 5.89, 5.943]]}}, "structure_relaxed_by_dft": {"cubic_cell_side_angstrom": 9.593, "positions_angstrom": {"C": [[1.898, 4.486, 0.461], [5.822, 7.706, 0.627], [7.749, 3.792, 3.872], [8.358, 1.262, 5.154], [8.732, 9.512, 0.697], [8.975, 1.527, 8.472], [6.412, 3.767, 7.327], [6.981, 2.355, 7.153], [6.262, 6.598, 6.655], [6.429, 4.276, 0.07], [0.253, 9.001, 4.74], [8.931, 5.161, 6.798], [1.921, 0.42, 6.109], [1.287, 2.671, 2.044], [9.031, 0.054, 5.839], [4.028, 9.24, 8.875], [8.397, 5.704, 5.496], [4.637, 1.275, 6.319], [6.676, 8.771, 5.811], [4.292, 8.038, 6.028], [0.091, 7.497, 2.757], [2.117, 1.846, 0.029], [0.356, 1.712, 7.412], [7.56, 2.262, 5.899], [8.06, 5.524, 1.397], [3.792, 2.773, 1.465], [2.471, 9.382, 3.619], [0.355, 3.558, 2.807], [1.588, 9.371, 4.813], [8.095, 5.59, 8.046], [8.712, 5.012, 4.163], [6.242, 9.587, 4.689], [7.236, 3.357, 5.142], [3.262, 1.028, 3.019], [5.159, 8.203, 8.919], [7.395, 6.795, 7.587], [5.064, 0.81, 4.994], [9.326, 2.053, 4.328], [3.51, 1.864, 0.304], [6.884, 4.877, 1.309], [7.416, 0.727, 4.118], [2.185, 1.934, 6.011], [4.988, 3.95, 7.918], [4.29, 1.481, 4.02], [3.65, 2.404, 6.008], [0.434, 4.699, 3.524], [1.36, 3.05, 0.567], [7.937, 8.801, 6.384], [1.428, 0.664, 9.458], [1.188, 5.296, 9.004], [8.175, 7.888, 7.427], [6.585, 6.256, 3.993], [5.096, 4.77, 9.168], [4.349, 0.806, 0.067], [3.068, 7.438, 1.162], [3.849, 2.644, 4.584], [8.061, 2.075, 1.968], [2.989, 3.413, 3.723], [7.337, 4.344, 8.437], [2.734, 2.478, 2.56], [6.417, 4.311, 5.854], [6.88, 5.753, 5.472], [9.563, 0.77, 9.426], [1.325, 2.539, 7.054], [9.182, 8.592, 3.579], [3.038, 6.339, 4.2], [5.722, 7.859, 6.186], [8.692, 2.824, 3.172], [8.272, 0.585, 1.925], [8.199, 9.543, 3.126], [0.57, 0.376, 6.812], [5.596, 0.807, 0.863], [7.486, 1.532, 8.268]], "H": [[4.76, 2.582, 1.918], [0.823, 1.681, 2.058], [5.458, 6.001, 7.074], [6.373, 0.214, 0.433], [9.123, 7.913, 7.952], [1.816, 4.589, 5.812], [1.541, 3.522, 7.42], [5.144, 5.82, 8.917], [5.515, 1.559, 6.98], [7.01, 2.361, 2.009], [3.619, 0.565, 2.102], [2.081, 3.721, 4.229], [5.364, 4.223, 5.498], [4.77, 7.332, 8.391], [5.968, 8.59, 8.302], [1.906, 8.982, 2.773], [8.15, 3.63, 8.623], [1.781, 2.25, 5.064], [9.053, 4.081, 6.759], [3.668, 3.248, 6.652], [4.334, 4.496, 7.241], [6.266, 3.209, 0.24], [6.906, 7.73, 0.514], [2.342, 6.798, 1.663], [4.559, 2.984, 8.167], [0.16, 2.814, 4.971], [5.814, 7.008, 3.917], [0.527, 1.429, 3.942], [5.951, 1.815, 0.925], [8.698, 6.757, 5.418], [3.629, 7.991, 1.904], [0.585, 9.205, 7.578], [7.146, 0.494, 8.129], [0.357, 3.076, 0.155], [5.47, 0.484, 1.9], [0.321, 5.602, 6.899], [6.952, 1.561, 3.619], [5.573, 8.249, 1.529], [7.036, 1.849, 9.193], [3.856, 5.42, 1.89], [3.882, 7.103, 6.439], [0.847, 6.616, 5.097], [5.981, 8.907, 3.872], [0.878, 4.587, 8.248], [4.774, 8.097, 3.225], [7.852, 9.216, 0.108], [5.601, 6.671, 0.848], [1.643, 4.93, 1.439], [8.435, 2.512, 1.045], [3.776, 6.799, 0.654]], "Si": [[2.233, 8.547, 9.475], [3.603, 9.477, 7.024], [3.695, 4.406, 0.687], [8.194, 6.385, 2.995], [2.228, 6.612, 8.069], [0.168, 7.959, 0.899], [6.211, 4.684, 3.029], [3.695, 8.076, 4.22], [9.131, 6.002, 9.555], [3.963, 4.942, 3.428], [1.28, 6.319, 3.606], [2.204, 6.009, 5.902]]}}, "run_times": ["melt and quenches on learned NEPs in LAMMPS, and an anneal on PET-MAD-S 1.6, 6 runs (135 to 136 atoms): 7,006 to 9,777 s each on 4 vCPUs (AMD EPYC, Intel Xeon).", "r²SCAN+rVV10 relaxation in VASP, 6 runs (135 to 136 atoms): 385 to 1,160 s each on 16 vCPUs (AMD EPYC, Intel Xeon).", "r²SCAN response to a field in VASP, with no result, 2 runs: 42 to 51 s each on 16 vCPUs (AMD EPYC).", "r²SCAN+rVV10 elastic constants in VASP, 6 runs (135 to 136 atoms): 593 to 1,182 s each on 16 vCPUs (AMD EPYC).", "HSE06 levels in VASP, 4 runs (135 to 136 atoms): 80 to 510 s each on 16 vCPUs (AMD EPYC).", "r²SCAN optical spectrum in VASP, 4 runs (135 to 136 atoms): 229 to 574 s each on 16 vCPUs (AMD EPYC, Intel Xeon).", "r²SCAN response to a field in VASP, 2 runs (135 atoms): 1,158 to 1,357 s each on 16 vCPUs (AMD EPYC).", "r²SCAN+rVV10 force constants in VASP (135 atoms): 762 s on 16 vCPUs (AMD EPYC).", "r²SCAN+rVV10 force constants in VASP, with no result: 362 s on 16 vCPUs (AMD EPYC)."]}